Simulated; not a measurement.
{"material": "amorphous Si₇₁Ca₂₉ oxynitride with 44% N", "family": "silicate glasses and oxynitrides", "design": {"base": "Si", "second": "Ca", "second_percent": 29, "third": null, "third_percent": 0, "fourth": null, "fourth_percent": 0, "nitrogen": 44}, "nominal_atomic_percent": {"Ca": 12.08, "N": 25.68, "O": 32.68, "Si": 29.56}, "method": "The learned potential PET-MAD-S 1.6 cooled 6 melts of about 101 atoms (starting temperature 3600 to 4300 K) at 79 to 95 K/ps, with its pressure corrected to DFT's, to 45% of their starting temperature, and then to 300 K in a few ps. r²SCAN+rVV10 then relaxed each glass's atoms and volume at 0 K. Springs kept the hot anions from pairing. So fast a quench leaves more disorder than a real glass has, and the composition may really crystallise or unmix. VASP then calculated the cells in r²SCAN+rVV10 at one k-point, without spin. A cell counts as relaxed if no force is over 0.15 eV/Å. A learned potential proposes how the ions follow a strain or a field, and directions in which it slides are pinned. That can leave one cell's modulus a fifth too high. The moduli are Voigt's averages, an upper bound. Neighbours are counted within 1.32 times the cation's usual distance to its three nearest anions, and their means are over the cations. The mean bond length averages each kind of bond's median. The formation energy is from the elements' crystals and molecules, whose runs had their own cutoff and k-meshes, with no correction. The electrons' responses are plain r²SCAN's. The spectrum is of independent electrons on a finer mesh, with the empty bands raised by HSE06's shift. Tauc's line is fitted where α is 30,000 to 200,000 per cm, and no gap is given where it ends well below the cells' lowest transitions. The index is at 633 nm, from ε∞ in a finite field, with that spectrum's dispersion.", "check_against_measurements": {"summary": "Against measurements on dense films and bulk glasses of oxides and oxynitrides, this method's mean error, and its root-mean-square error in a change, were: density 1% low and 5% (45 cases); Young's modulus 18% low and 21% (29 cases); index 1% high and 3% (34 cases); dielectric constant κ 3% low and 37% (76 cases); Tauc gap 13% low and 23% (31 cases, and 1 with no value). Over amorphous materials of all sorts, they were 1% high and 2% for 50 bond lengths, and 1% high and 13% for 53 coordination numbers. No formation energy or thermal conductivity was compared.", "properties": {"density": {"bar": "met", "least_change_taken_as_resolved": "12%"}, "Young's modulus": {"bar": "missed, with an error in a change of 21% (23% among films), against a bar of 11% and 64% for predicting no change", "least_change_taken_as_resolved": "26%"}, "refractive index": {"bar": "missed, with an error in a change of 4.1% among films, against a bar of 3.5% and 19% for predicting no change", "least_change_taken_as_resolved": "7%"}, "dielectric constant κ": {"bar": "missed, with an error in a change of 37% (45% among films), against a bar of 15% and 90% for predicting no change", "least_change_taken_as_resolved": "45%"}, "Tauc gap": {"bar": "missed, with an error in a change of 23%, against a bar of 9% and 39% for predicting no change", "least_change_taken_as_resolved": "26%"}, "mean bond length": {"bar": "missed, with an error in a change of 2.7% among films, against a bar of 2% and 22% for predicting no change", "least_change_taken_as_resolved": "4%"}, "mean coordination number": {"bar": "missed, with an error in a change of 13% (15% among films), against a bar of 10% and 69% for predicting no change", "least_change_taken_as_resolved": "17%"}}}, "density_g_per_cm3": {"mean": 2.791, "standard_error": 0.02, "cells": 6}, "youngs_modulus_gpa": {"mean": 112.689, "standard_error": 2.279, "cells": 6}, "refractive_index": {"mean": 1.779, "standard_error": 0.011, "cells": 4}, "static_dielectric_constant": {"mean": 8.697, "standard_error": 0.413, "cells": 4}, "tauc_gap_ev": {"mean": 4.988, "standard_error": 0.194, "cells": 4}, "mean_coordination": {"mean": 4.569, "standard_error": 0.029, "cells": 6}, "mean_bond_length_angstrom": {"mean": 1.976, "standard_error": 0.007, "cells": 6}, "formation_energy_ev_per_atom": {"mean": -2.229, "standard_error": 0.003, "cells": 6}, "reuss_lower_bound_on_youngs_modulus_gpa": 105.318, "neighbours": {"Ca": {"N": {"number": 2.397, "median_distance_angstrom": 2.513}, "O": {"number": 3.562, "median_distance_angstrom": 2.414}}, "N": {"Ca": {"number": 1.122, "median_distance_angstrom": 2.513}, "Si": {"number": 2.436, "median_distance_angstrom": 1.718}}, "O": {"Ca": {"number": 1.307, "median_distance_angstrom": 2.414}, "Si": {"number": 1.714, "median_distance_angstrom": 1.655}}, "Si": {"N": {"number": 2.111, "median_distance_angstrom": 1.718}, "O": {"number": 1.894, "median_distance_angstrom": 1.655}}}, "spectrum": {"note": "Near and below the gap it includes the defect states that so fast a quench leaves.", "photon_energy_ev": [4.0, 4.5, 5.0, 5.5, 6.0, 6.5, 7.0, 7.5, 8.0], "epsilon_2": [0.001, 0.01, 0.051, 0.132, 0.387, 0.752, 1.192, 1.646, 2.141]}, "notes_on_the_results": {"remarks": ["HSE06's highest filled and lowest empty levels at Γ, which may be a defect's, lie 4.05, 4.24, 4.47, 3.63 eV apart in the cells. It puts the six levels on each side of the gap 1.00 eV further apart, on average, than r²SCAN does.", "Tauc's line is fitted to the cells' mean r²SCAN spectrum of independent electrons, raised by that much, where α is 30,000 to 200,000 cm⁻¹. α first reaches 10,000 cm⁻¹ at 5.10 eV and 100,000 cm⁻¹ at 6.40 eV.", "The cells' own indices are 1.765, 1.766, 1.775, 1.810, and those cells' mean density is 2.783 g/cm³."]}, "run_times": ["melt and quench on the learned potential PET-MAD-S 1.6 (with VASP's single points, to correct its pressure), 6 runs (101 to 103 atoms): 7,093 to 7,779 s each on 4 vCPUs (AMD EPYC).", "r²SCAN+rVV10 relaxation in VASP, 6 runs (101 to 103 atoms): 370 to 867 s each on 16 vCPUs (AMD EPYC, Intel Xeon).", "r²SCAN response to a field in VASP, 4 runs (101 to 103 atoms): 1,043 to 2,042 s each on 16 vCPUs (AMD EPYC).", "r²SCAN+rVV10 force constants in VASP, 4 runs (101 to 103 atoms): 428 to 794 s each on 16 vCPUs (AMD EPYC, Intel Xeon).", "r²SCAN+rVV10 elastic constants in VASP, 6 runs (101 to 103 atoms): 669 to 1,490 s each on 16 vCPUs (AMD EPYC, Intel Xeon).", "HSE06 levels in VASP, 4 runs (101 to 103 atoms): 130 to 276 s each on 16 vCPUs (AMD EPYC).", "r²SCAN optical spectrum in VASP, 4 runs (101 to 103 atoms): 634 to 1,739 s each on 16 vCPUs (AMD EPYC).", "r²SCAN response to a field in VASP (again, by damped steps, as the Born charges had missed their sum rule) (101 atoms): 2,476 s on 16 vCPUs (AMD EPYC)."]}